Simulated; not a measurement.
{"formula": "CsRbCdH4", "space_group": "Cmcm", "property": "orbital make-up of the electronic states", "method": {"name": "r²SCAN, with Löwdin's projections of the states", "program": "our DFT code", "known_error": "In our tests on 61 crystals, our DFT code and VASP agreed within 0.05 eV on a centre and 1 point on a share nine times in ten, but another choice of orbitals often changes a share by 10 to 60% of itself, and typically moves a centre by 0.1 eV, or by 0.3 for an early metal's d and 0.7 for a metal's p."}, "notes": ["Our DFT code projects the states on free atoms' orbitals, made orthogonal by Löwdin's method, and our own script averages over energy, so counts and shares are approximate.", "A shell's centre is the mean energy of the middle 80% of its filled states, over all its element's atoms, and its marks are the means around their 10% and 90% points. Its count includes its share of the bonds, so a formally empty shell has one too.", "In our tests against measurement (in arXiv:1505.05245 and arXiv:2007.11150), r²SCAN put the d states of Zn and Cd 1.6 to 3.2 eV too high.", "The shares of the highest filled and the lowest empty state are means over any states that are degenerate with them. Those within 0.3 eV can differ, since a flatter band nearby can outweigh that state.", "The empty d shell of Cs isn't projected on, so the other atoms' shares take in part of that weight.", "These states are calculated without spin–orbit coupling, which would split Cs 5p and Rb 4p.", "The remaining notes are on the crystal's structure and ground state.", "The gap in r²SCAN is typically 20 to 30% too narrow, by our tests."], "caution": "Some of these results are doubtful; see the notes after them.", "values": {"filled_shells": {"Cs 5p": {"electrons_per_atom": 6.0, "centre_eV": -7.62, "lower_mark_eV": -7.8, "upper_mark_eV": -7.3}, "Rb 4p": {"electrons_per_atom": 6.0, "centre_eV": -10.63, "lower_mark_eV": -10.7, "upper_mark_eV": -10.6}, "Cd 4d": {"electrons_per_atom": 10.0, "centre_eV": -6.68, "lower_mark_eV": -6.9, "upper_mark_eV": -6.2}, "H 1s": {"electrons_per_atom": 1.6, "centre_eV": -1.07, "lower_mark_eV": -4.8, "upper_mark_eV": -0.2}}, "shares_within_0.3_eV_of_the_valence_band_top_percent": {"H 1s": 85, "Cd 4d": 5, "the rest": 9}, "shares_within_0.3_eV_of_the_conduction_band_bottom_percent": {"H 1s": 8, "Cd 4d": 1, "the rest": 91}, "shares_of_the_highest_filled_state_percent": {"H 1s": 89, "Cd 4d": 5, "the rest": 6}, "shares_of_the_lowest_empty_state_percent": {"H 1s": 6, "Cd 4d": 1, "the rest": 94}}, "structure": {"cell": {"a": 6.37, "b": 11.051, "c": 9.43}, "sites": [["Cs", "4a", 0, 0, 0], ["Rb", "4c", 0, 0.3033, 0.25], ["Cd", "4c", 0, 0.6398, 0.25], ["H", "8f", 0, 0.2692, 0.5886], ["H", "8g", 0.2299, 0.5411, 0.25]], "relaxed_in": "r²SCAN", "starting_structure": "a calculated one from the Alexandria database"}, "ground_state": {"method": "r²SCAN", "program": "our DFT code", "energy_above_hull_meV_per_atom": 41, "magnetic_order": "none"}, "notes_on_the_results": {"notes": ["Energies are from the valence-band top, and states are counted down to −12 eV, or −17 for Cs 5p, Rb 4p and Cd 4d. A shell may have gaps between its marks, so its centre is a mean and needn't be a level. Weight in a distant band can pull a mark far out, and the centre too.", "The highest energy at which Cs 5p holds most of the states is −7.35 eV, and the next band begins 0.40 eV above that. The highest energy at which Rb 4p holds most of the states is −10.60 eV, and the next band begins 2.70 eV above that.", "The rest of the states lies in shells that aren't named, such as most elements' outer s, or in no orbital, as between the atoms. At the conduction-band bottom it is so large that the named shells are a poor description. Most metals' empty p shells aren't projected on, so their neighbours' counts and shares take in part of that weight."]}, "run_times": {"this_property": ["Our DFT code, r²SCAN single point with density of states (14 atoms, 75 k-points, 600-point k-mesh for the density of states): 15 s on 16 vCPUs (Intel Xeon)."]}}